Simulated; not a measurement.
{"defect": "a dangling bond on O, backed by one Si", "passivant": "F in place of the O", "place": "5.8 Å into the amorphous SiO₂ from interface 1, strained Si₀.₇₅Ge₀.₂₅(110) under SiO₂", "stack": "SiO₂ on strained Si₀.₇₅Ge₀.₂₅(110)", "series": ["one dangling bond's passivants (at H129, a dangling bond on O, backed by one Si) in a stack of SiO₂ on strained Si₀.₇₅Ge₀.₂₅(110), by the passivant", "F in place of the X (X is the site's own atom), at the dangling bond that H129 leaves in a stack of SiO₂ on Si(110), and in stacks of the same bonding, by the channel's share of Ge"], "model": "The clean cell has 231 atoms and is 10.9 × 11.5 Å in the plane. It repeats 19 Å of Si₀.₇₅Ge₀.₂₅ and 12 Å of amorphous SiO₂, with no vacuum. In the plane the Si₀.₇₅Ge₀.₂₅ has r²SCAN's lattice constant of Si (a = 5.444 Å). The alloy has its share of Ge in each plane, at random, but its atoms that bond to the film's anions are all Si, and so are those that bear H. Its band edges are those of a 16-atom cell, which in r²SCAN lay within 0.06 eV (about 10% of the gap) of the mean of six random 64-atom ones. The film is one small, fully bonded network of about 2.3 g/cm³, which stands in for the glass. The channel's atoms with one, two and three bonds to O number 10, 1 and 0 at interface 1, and 10, 0 and 0 at interface 2. The cell has the bonds of a model of SiO₂ on Si(110). That is one of 48 networks that were annealed by switching bonds under a model of springs, with six H atoms on chosen sorts of site. The learned potential PET-MAD relaxed the lowest, and r²SCAN chose among eight for a low energy, a clean gap, a small field in the channel and a usual density. The cell was aged until 47 anneals and pushes with PET-MAD proposed nothing that r²SCAN put 0.01 eV lower. r²SCAN then relaxed its atoms and its period. A real interface has many local structures, and this is only one.", "method": "Plane-wave PAW DFT in our DFT code, with waves that fade out about a cutoff of 510 eV and end at 561, the one k-point (¼, ¼, ¼) and 0.01 eV of Gaussian smearing. The meta-GGA r²SCAN and the screened hybrid HSE06 each relaxed all the atoms, at a fixed lattice. The learned potential PET-MAD, which knows no charge, relaxed 11 starts of the bare defect and 13 with the passivant, and proposed their forms. Rough neutral single points, and then the relaxed states' orbitals, suggested which charges could be stable with the Fermi level between about -1.6 and 2.5 eV on HSE06's scale below. No charge past ±4 was tried, nor past ±2 in a cell that differs from the clean one only by an O atom or an added H. r²SCAN relaxed the likeliest forms, and any that were built by rule, with the charge 0 or −1 when bare and 0 with the passivant. HSE06 relaxed the lowest of them, and further starts. Each charge's lowest state was then solved again with a free spin and a search for lower electronic states. A charge counts only if it stays at the defect, and its periodic images are removed by this study's own solution of Komsa and Pasquarello's model for layered dielectrics. The single points are only of the charges that HSE06 holds. So small a cell can't show a shallow level. A layer's band edges are calculated apart, in the same functional on a k-mesh, and lined up by the potential at its inner atoms. They are the bulk material's, and lack a thin layer's confinement, though a monolayer's are those of the lone sheet. A crystal's have r²SCAN's shift from spin–orbit coupling, which nothing else has, and a glass's lie in the tails of its bands. No energy has vibrations or temperature.", "known_errors": "Against 10 measured activation energies of H₂'s reaction with dangling bonds and of the H's loss, with zero-point terms, HSE06 was 0.35 eV off on average (16% of their size). That missed our marks, but beat predicting no change between like cases. The others' mean misses were: HISS 0.36 eV (17%), r²SCAN 0.39 eV (18%). At the Si and Ge of a channel, its barriers counted from H₂ in the gas were on average 0.33 eV too low (21%), and its energies to free an H atom 0.48 eV too high (18%). Some of the measured barriers count from H₂ dissolved in the oxide, which could move that first error by 0.1 eV (6%) either way. Those are all in Si, SiGe, SiC or SiO₂, and no other material's, passivant's or step's energy was checked. r²SCAN's anharmonic X–H stretches were on average 2.6% from 12 measured ones, some of them on free surfaces. That failed our check, as it did no better between like cases than predicting no change. Against 10 measured levels of dangling bonds at Si and SiC under SiO₂, HSE06 was 0.58 eV off on average (28% of the gap). That failed our check, as it did no better between like cases than predicting no change. On Si its +1/0 levels were on average 0.31 eV too low (28%), and its 0/−1 levels 0.13 eV too high (12%). On SiC those of a C adatom over a second-layer C, which may not be the measured centre, were 2.01 eV too high (62%). Against 46 measured levels of main-group defects in bulk crystals, placed in the middle of such stacks' channels, HSE06 gave a value for 43, and was 0.13 eV off on average (7% of the gap). That missed our marks, but beat predicting no change between like cases. Against 24 measured levels of transition metals placed likewise, HSE06 was 0.18 eV off on average (13% of the gap). That passed our check. Against 9 measured levels in insulators, which are less surely assigned, HSE06 gave a value for 7, and was 0.54 eV off on average (8% of the insulator's calculated gap), mostly too low. That missed our marks, but beat predicting no change between like cases. Against 36 measured valence offsets at insulators, HSE06 was 0.73 eV off on average (36% of their size), mostly too low. That missed our marks, but beat predicting no change between like cases. HSE06's isotropic hyperfine couplings were a median of 22% from 9 measured ones. That missed our marks, but beat predicting no change between like cases. A 4×4 k-mesh moved r²SCAN's formation energies of seven defects by up to 0.03 eV (about 1%) in a stack on Si that is 12 Å wide, and a Si vacancy's by 0.18 eV (about 5%) in one of 11 Å. The search for forms had one round unless the method says two, and it can miss a lower one, above all in a glass. After one round, a harder search put some charge over 0.1 eV lower in r²SCAN in 18 of 70 random defects, by 0.55 eV on average (19% of those formation energies) and up to 1.3. After two, a third round did so in 8 of 50 others, by 0.47 eV on average (23% of those formation energies) and up to 1.0. A state with fewer than two unpaired electrons had our DFT code's light search for lower electronic states, and its standard one lowered none of 180 such states. In 139 defects, VASP's r²SCAN levels on the same structures differed by 0.02 eV on average (0.8% of the first layer's HSE06 gap). In 73 cases drawn at random, a wider search from another seed found a passivated form over 0.1 eV lower in r²SCAN for 21, by up to 3.44 eV (74% of its binding energy). In 69 cases, VASP's r²SCAN binding energy on the same structures differed by 0.03 eV on average (0.5%).", "notes": ["Bare: The defect may have further levels in its own layer's wider gap, since a charge whose orbital lies in the bands of Si₀.₇₅Ge₀.₂₅ can't be kept on it here.", "Bare: At a level outside the gap of Si₀.₇₅Ge₀.₂₅, one of the two charges would in time give its carrier to those bands. It stays at the defect here, since this thin cell's gap is wider or its own atoms hold it.", "Bare: In TASK charge 0 has another spin than in HSE06.", "With the passivant: No other charge was run, as no form had an orbital at the defect that could take one in that range. This cell can't show a shallow level.", "With the passivant: The defect may have further levels in its own layer's wider gap, since a charge whose orbital lies in the bands of Si₀.₇₅Ge₀.₂₅ can't be kept on it here."], "conventions": "Edges, levels and orbitals count from each functional's own valence edge of Si₀.₇₅Ge₀.₂₅, where that layer comes nearest to the bare defect. A built-in field makes that edge vary with depth, which moves any energy that changes the charge. A binding energy is what it takes to remove the passivant, and a reaction energy is negative where passivation gives energy off. An energy at an edge or at mid-gap has the Fermi level there in Si₀.₇₅Ge₀.₂₅, and each defect in its lowest held charge. Atoms keep their numbers in the clean stack, added ones follow those, and z runs across the layers. Each near atom is at its periodic image nearest the defect, so a bond may cross the cell's edge. An IAO charge is an atom's charge in our DFT code's intrinsic atomic orbitals.", "band_edges_eV": {"HSE06": {"Si₀.₇₅Ge₀.₂₅": {"valence": 0.0, "conduction": 0.9}, "amorphous SiO₂": {"valence": -3.82, "conduction": 3.65}}, "HISS": {"Si₀.₇₅Ge₀.₂₅": {"valence": 0.0, "conduction": 1.16}, "amorphous SiO₂": {"valence": -4.33, "conduction": 4.21}}, "TASK": {"Si₀.₇₅Ge₀.₂₅": {"valence": 0.0, "conduction": 0.82}, "amorphous SiO₂": {"valence": -3.58, "conduction": 4.92}}, "r²SCAN": {"Si₀.₇₅Ge₀.₂₅": {"valence": 0.0, "conduction": 0.55}, "amorphous SiO₂": {"valence": -3.21, "conduction": 3.15}}, "G₀W₀ from HSE06, in the bulk crystal, on HSE06's scale, with no like correction to the defect's levels": {"known_error": "G₀W₀'s edges aren't shown to be better than the hybrids'. It has no vertex terms or vibrations, its gap of Si is 1.41 eV, or 26% over the 1.12 measured at room temperature, and a start from r²SCAN made seven crystals' gaps 6 to 15% narrower.", "Si₀.₇₅Ge₀.₂₅": {"valence": -0.55, "conduction": 0.61}}}, "reaction_energy_at_mid-gap_eV": {"exchanging atoms with F₂ molecules and O₂ molecules": {"HSE06": -2.74, "HISS": -2.89, "r²SCAN": -2.59}}, "effect on the gap of Si₀.₇₅Ge₀.₂₅": {"bare, it has the charge −1 across the gap, as a fixed charge or an ionised acceptor; with the passivant, it is neutral across the gap": ["HSE06", "HISS", "r²SCAN"]}, "lowest_held_charges_as_the_Fermi_level_rises_through_that_gap": {"bare": {"HSE06": ["−1"], "HISS": ["−1"], "TASK": ["−1"], "r²SCAN": ["−1"]}, "passivated": {"HSE06": ["0"], "HISS": ["0"], "r²SCAN": ["0"]}}, "charge_transition_levels_eV": {"bare": {"0/−1": {"HSE06": -0.7, "HISS": -0.45, "TASK": -0.58}}, "passivated": "No deep level was found."}, "agreement_of_the_functionals": {"all_give_the_reaction_with_the_elements_one_sign": true, "all_give_one_effect_on_the_gap": true}, "bare_at_mid-gap_in_HSE06": [{"charge": "−1", "net_spin_moment_mu_B": 0, "atoms": [{"atom": "O128", "bonds_angstrom": {"Si140": 1.585, "Si134": 1.802}, "bond_angles_degrees": [131.6], "iao_charge": -0.94, "iao_charge_in_the_clean_stack": -0.85}], "new_bonds_angstrom": {"O128–Si134": 1.8}, "largest_move_of_a_host_atom_angstrom": {"within 5 Å": 1.31, "beyond": 0.44}, "included_correction_for_periodic_images_eV": 0.12}], "passivated_in_HSE06": [{"charge": "0", "net_spin_moment_mu_B": 0, "atoms": [{"atom": "F232", "bonds_angstrom": {"Si140": 1.576}, "iao_charge": -0.54}], "new_bonds_angstrom": {"Si140–F232": 1.58}, "largest_move_of_a_host_atom_angstrom": {"within 5 Å": 0.06, "beyond": 0.05}, "included_correction_for_periodic_images_eV": 0.0, "near_atoms_angstrom": {"F232": [0.0, 0.0, 0.0], "Si140": [1.53, 0.35, 0.07], "O215": [2.0, 0.12, 1.6], "O167": [1.73, 1.86, -0.45], "O160": [2.33, -0.61, -0.94], "O178": [1.09, -2.98, 0.94], "O187": [0.09, -1.58, 2.95], "Si156": [1.14, 2.61, -1.77], "O225": [-1.53, -2.81, 1.24], "O222": [1.02, 1.54, -2.97], "Si134": [-0.11, -2.87, 2.01], "O191": [-0.24, 3.3, -1.28], "O163": [-3.39, -1.05, -1.26], "O228": [0.16, -0.67, -3.94], "Si147": [3.18, -0.66, 2.39], "Si150": [3.55, -1.58, -1.31], "O211": [0.47, 2.95, 2.9]}}], "run_times": ["r²SCAN relaxation in our DFT code, 8 runs (230 to 231 atoms): 51 to 556 s each on 16 vCPUs (AMD EPYC, Intel Xeon).", "search of the defect's forms with the learned potential PET-MAD, 2 runs (230 atoms): 159 to 189 s each on 16 vCPUs (AMD EPYC).", "r²SCAN single point with a search for lower states in our DFT code, 3 runs (230 to 231 atoms): 128 to 361 s each on 16 vCPUs (AMD EPYC, Intel Xeon).", "r²SCAN rough single points on the proposed forms in our DFT code, 2 runs (230 atoms): 122 s each on 16 vCPUs (AMD EPYC, Intel Xeon).", "HSE06 relaxation in our DFT code, 2 runs (230 to 231 atoms): 279 to 451 s each on 16 vCPUs (AMD EPYC, Intel Xeon).", "HSE06 single point with a search for lower states in our DFT code, 3 runs (230 to 231 atoms): 31 to 73 s each on one H200.", "HSE06 relaxation in our DFT code, 4 runs (230 atoms): 14 to 83 s each on one H200.", "HISS single point with a search for lower states in our DFT code, 3 runs (230 to 231 atoms): 46 to 105 s each on one H200.", "TASK single point with a search for lower states in our DFT code, 3 runs (230 to 231 atoms): 124 to 749 s each on 16 vCPUs (AMD EPYC, Intel Xeon).", "HSE06 single point with a search for lower states in our DFT code (230 atoms): 1,134 s on 32 vCPUs (Intel Xeon).", "HISS single point with a search for lower states in our DFT code (230 atoms): 916 s on 32 vCPUs (AMD EPYC)."]}